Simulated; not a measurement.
{"formula": "Sr2Ag4GaAl3", "space_group": "P-4m2", "property": "orbital make-up of the electronic states", "method": {"name": "r²SCAN, with Löwdin's projections of the states", "program": "our DFT code", "known_error": "In our tests on 61 crystals, our DFT code and VASP agreed within 0.05 eV on a centre and 1 point on a share nine times in ten, but another choice of orbitals often changes a share by 10 to 60% of itself, and typically moves a centre by 0.1 eV, or by 0.3 for an early metal's d and 0.7 for a metal's p."}, "notes": ["Our DFT code projects the states on free atoms' orbitals, made orthogonal by Löwdin's method, and our own script averages over energy, so counts and shares are approximate.", "A shell's centre is the mean energy of the middle 80% of its filled states, over all its element's atoms, and its marks are the means around their 10% and 90% points. Its count includes its share of the bonds, so a formally empty shell has one too.", "Energies are from the Fermi level, and states are counted down to −12 eV, or −17 for Ga 4s, Ga 4p and Al 3p. A shell may have gaps between its marks, so its centre is a mean and needn't be a level. Weight in a distant band can pull a mark far out, and the centre too.", "Densities of states are of both spins, and are converged to about 5%, except beside narrow peaks and in dips. Those at the Fermi level are averaged over about 0.1 eV, so beside a steep edge they take in its tail.", "The rest of the states lies in shells that aren't named, such as most elements' outer s, or in no orbital, as between the atoms. Most metals' empty p shells aren't projected on, so their neighbours' counts and shares take in part of that weight.", "The empty d shell of Sr is projected on for the shares, and not for the counts.", "The d shell of Sr is wide enough to take in part of the neighbours' states, so its weight at the Fermi level can be too high."], "values": {"filled_shells": {"Ag 4d": {"electrons_per_atom": 9.8, "centre_eV": -5.41, "lower_mark_eV": -6.2, "upper_mark_eV": -4.6}, "Ga 4s": {"electrons_per_atom": 1.4, "centre_eV": -6.09, "lower_mark_eV": -8.3, "upper_mark_eV": -1.8}, "Ga 4p": {"electrons_per_atom": 2.6, "centre_eV": -2.48, "lower_mark_eV": -6.2, "upper_mark_eV": -0.3}, "Al 3p": {"electrons_per_atom": 2.6, "centre_eV": -2.29, "lower_mark_eV": -6.0, "upper_mark_eV": -0.3}}, "states_at_the_fermi_level_per_eV_per_atom": 0.47, "mean_states_per_eV_per_atom_in_ranges_from_the_fermi_level": {"−1.5 to 0 eV": 0.46, "−0.3 to 0 eV": 0.51, "0 to 0.3 eV": 0.43, "0 to 1.5 eV": 0.39}, "shares_at_the_fermi_level_percent": {"Al 3p": 43, "Sr 4d": 25, "Ga 4p": 12, "Ag 4d": 6, "Ga 4s": 1, "the rest": 13}, "states_at_the_fermi_level_per_eV_per_atom_of_its_element": {"Sr 4d": 0.59, "Ag 4d": 0.068, "Ga 4s": 0.053, "Ga 4p": 0.55, "Al 3p": 0.67}}, "structure": {"cell": {"a": 4.501, "c": 10.858}, "sites": [["Sr", "2g", 0, 0.5, 0.2521], ["Ag", "1a", 0, 0, 0], ["Ag", "1b", 0.5, 0.5, 0], ["Ag", "2g", 0, 0.5, 0.6334], ["Ga", "1c", 0.5, 0.5, 0.5], ["Al", "1d", 0, 0, 0.5], ["Al", "2g", 0, 0.5, 0.8763]], "relaxed_in": "r²SCAN", "starting_structure": "a calculated one from the Alexandria database"}, "ground_state": {"method": "r²SCAN", "program": "our DFT code", "energy_above_hull_meV_per_atom": 81, "magnetic_order": "none"}, "notes_on_the_results": {"notes": ["Within 1.5 eV of the Fermi level the density of states, per eV and atom and averaged over about 0.1 eV, is highest (0.59) at −0.35 eV. Within 1.5 eV of the Fermi level it is lowest (0.32) at the upper end of that range."]}, "run_times": {"this_property": ["Our DFT code, r²SCAN single point with density of states, 2 runs (10 atoms, 256 k-points, 1,350-point k-mesh for the density of states): 30 to 31 s each on 16 vCPUs (AMD EPYC).", "Of these, the runs added for the analysis of the shells (methods run: r²SCAN) used 8.3 vCPU-minutes.", "Of these, the runs added for the analysis of the Fermi level (methods run: r²SCAN) used 8.0 vCPU-minutes.", "A calculation may also rest on runs that weren't added for it."]}}